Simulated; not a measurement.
{"formula": "Na4LaCe3S8", "space_group": "R-3m", "property": "orbital make-up of the electronic states", "method": {"name": "r²SCAN, with Löwdin's projections of the states", "program": "our DFT code", "known_error": "In our tests on 61 crystals, our DFT code and VASP agreed within 0.05 eV on a centre and 1 point on a share nine times in ten, but another choice of orbitals often changes a share by 10 to 60% of itself, and typically moves a centre by 0.1 eV, or by 0.3 for an early metal's d and 0.7 for a metal's p."}, "notes": ["Our DFT code projects the states on free atoms' orbitals, made orthogonal by Löwdin's method, and our own script averages over energy, so counts and shares are approximate.", "A shell's centre is the mean energy of the middle 80% of its filled states, over all its element's atoms, and its marks are the means around their 10% and 90% points. Its count includes its share of the bonds, so a formally empty shell has one too.", "The shares of the highest filled and the lowest empty state are means over any states that are degenerate with them. Those within 0.3 eV can differ, since a flatter band nearby can outweigh that state.", "The rest of the states lies in shells that aren't named, such as most elements' outer s, or in no orbital, as between the atoms. Most metals' empty p shells aren't projected on, so their neighbours' counts and shares take in part of that weight.", "The d shells of La and Ce are wide enough to take in part of the neighbours' states, so their weight in the filled states can be too high.", "The f shell of La is empty in the free atom, so its count is mixed in from other states, and its weight in the filled states depends much on the projection.", "These states are calculated without spin–orbit coupling, which would split Ce 4f.", "The remaining notes are on the crystal's structure and ground state.", "r²SCAN leaves the 4f electron of trivalent Ce at the Fermi level, which can make an insulator a metal. A partly filled 4f shell has several states in r²SCAN, and a calculation can end in one that is up to 0.1 eV per atom above the lowest.", "r²SCAN can choose the wrong magnetic order, or give one to a crystal that really has none."], "caution": "The crystal's structure or ground state is in some doubt; see the notes after the results.", "structure": {"cell": {"a": 8.368, "c": 19.845}, "sites": [["Na", "3a", 0, 0, 0], ["Na", "9e", 0.5, 0, 0], ["La", "3b", 0, 0, 0.5], ["Ce", "9d", 0.5, 0, 0.5], ["S", "6c", 0, 0, 0.2449], ["S", "18h", 0.1654, 0.8346, 0.0881]], "relaxed_in": "r²SCAN", "starting_structure": "a calculated one from the Alexandria database"}, "values": {"filled_shells": {"La 5d": {"electrons_per_atom": 1.7, "centre_eV": null, "lower_mark_eV": null, "upper_mark_eV": -2.7}, "La 4f": {"electrons_per_atom": 0.2, "centre_eV": -2.58, "lower_mark_eV": -3.6, "upper_mark_eV": -2.2}, "Ce 5d": {"electrons_per_atom": 1.7, "centre_eV": null, "lower_mark_eV": null, "upper_mark_eV": -2.8}, "Ce 4f": {"electrons_per_atom": 1.2, "centre_eV": -0.32, "lower_mark_eV": -2.5, "upper_mark_eV": 0.0}, "S 3p": {"electrons_per_atom": 4.8, "centre_eV": -3.09, "lower_mark_eV": -4.0, "upper_mark_eV": -2.3}}, "shares_within_0.3_eV_of_the_valence_band_top_percent": {"Ce 4f": 99}, "shares_within_0.3_eV_of_the_conduction_band_bottom_percent": {"Ce 4f": 84, "Ce 5d": 7, "La 5d": 3, "S 3p": 2, "La 4f": 1, "the rest": 2}, "shares_of_the_highest_filled_state_percent": {"Ce 4f": 100}, "shares_of_the_lowest_empty_state_percent": {"Ce 5d": 63, "La 5d": 18, "S 3p": 8, "the rest": 10}, "other_spins_edge_below_the_valence_band_top_eV": 0.03, "other_spins_edge_above_the_conduction_band_bottom_eV": 0.05, "top_and_bottom_have_opposite_spins": false}, "ground_state": {"method": "r²SCAN", "program": "our DFT code", "energy_above_hull_meV_per_atom": 0, "magnetic_order": "ferrimagnetic", "kind_of_order_is_decided_in_this_method": false}, "notes_on_the_results": {"notes": ["Part of La 5d lies far down, among the s bands, which pull its lower mark down to −12.5 eV, and can pull its centre too, which comes out at −4.38 eV, so neither is given as a value.", "Part of Ce 5d lies far down, among the s bands, which pull its lower mark down to −12.6 eV, and can pull its centre too, which comes out at −4.39 eV, so neither is given as a value.", "Energies are from the valence-band top, and states are counted down to −12 eV, or −17 for La 5d, Ce 5d and S 3p. A shell may have gaps between its marks, so its centre is a mean and needn't be a level. Weight in a distant band can pull a mark far out, and the centre too.", "The remaining notes are on the crystal's structure and ground state.", "The magnetic order is undecided, since the lowest states are too close to rank with confidence.", "The magnetic order is in doubt, since the runs that ranked the orders may have filled the orbitals differently.", "Beside the open 4f shell of trivalent Ce, the gap in r²SCAN usually opens at the 4f levels, and one of this size was typically a third of HSE06's in our tests."]}, "run_times": {"this_property": ["Our DFT code, r²SCAN single point with density of states (16 atoms, 5×5×5 k-mesh, 8×8×8 k-mesh for the density of states, spin-polarised): 4.0 min on 16 vCPUs (Intel Xeon)."]}}